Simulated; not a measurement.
{"formula": "NbNiB3", "space_group": "Cmcm", "property": "relaxed structure and formation energy", "method": {"name": "r²SCAN", "program": "dft", "known_error": "On magnetic metals in our tests, it missed measured formation enthalpies by 0.08 eV per atom and volumes by 2% on average. Its competing phases and elements may have used any of our builds. Put on one zero, their energies agreed within 0.13 meV per atom in nine of ten, but about one magnetic run in fifty ended in another state."}, "notes": ["A learned potential took the relaxation's first steps, and DFT finished it. No distortion of lower symmetry was looked for, except any that an order of spins or orbitals brings, so the crystal may be unstable against one.", "The hull is built from a list of measured and predicted phases of these elements, in the same method. Most of those were relaxed by a learned potential and then loosely by DFT, which in a few left the potential's cell as it was.", "In our tests the cohesive energies of 22 transition metals missed by 0.4 eV per atom on average, and a compound carries its elements' errors in proportion.", "The states at the Fermi level are averaged over about 0.1 eV.", "A label such as B1 counts that element's sites, in the structure's order.", "The formation energy is relative to bcc Nb, ferromagnetic fcc Ni and α-rhombohedral B.", "Our list of phases has no other structure of this formula, so none was compared."], "caution": "Some of these results are doubtful; see the notes after them.", "structure": {"cell": {"a": 3.225, "b": 17.903, "c": 3.054}, "sites": [["Nb", "4c", 0, 0.0756, 0.25], ["Ni", "4c", 0, 0.7934, 0.25], ["B", "4c", 0, 0.3717, 0.25], ["B", "4c", 0, 0.4749, 0.25], ["B", "4c", 0, 0.6788, 0.25]], "relaxed_in": "r²SCAN", "before_relaxation": {"source": "a calculated one from the Open Quantum Materials Database", "space_group": "Cmcm", "cell": {"a": 3.244, "b": 18.002, "c": 3.065}, "sites": [["Nb", "4c", 0, 0.0755, 0.25], ["Ni", "4c", 0, 0.7931, 0.25], ["B", "4c", 0, 0.3718, 0.25], ["B", "4c", 0, 0.475, 0.25], ["B", "4c", 0, 0.6779, 0.25]]}}, "values": {"formation_energy_eV_per_atom": -0.54, "energy_above_hull_meV_per_atom": 41, "cohesive_energy_eV_per_atom": 6.47, "band_gap_eV": 0.0, "states_at_fermi_level_per_eV_per_atom": 0.45, "unenhanced_sommerfeld_coefficient_mJ_per_K2_per_mol_of_atoms": 1.05, "density_g_per_cm3": 6.93, "volume_Å3_per_atom": 8.82, "magnetic_order": "ferromagnetic", "kind_of_order_is_decided_in_this_method": false, "net_moment_μB_per_formula_unit": 0.19, "dimensions_of_bonding": 3, "is_polar": false, "nearest_neighbours_Å": {"B–B": 1.77, "Ni–B": 2.05, "Nb–B": 2.4}, "neighbours": {"Nb": "12 B at 2.40 to 2.45 Å, 2 Ni at 2.80 Å and 6 Nb (2 at 3.05, 2 at 3.11 and 2 at 3.23 Å)", "Ni": "7 B (1 at 2.05, 2 at 2.14 and 4 at 2.28 Å), 4 Ni at 2.71 Å and 2 Nb at 2.80 Å", "B1": "3 B (2 at 1.77 and 1 at 1.85 Å), 2 Ni at 2.14 Å and 4 Nb at 2.41 Å", "B2": "3 B (2 at 1.77 and 1 at 1.85 Å) and 6 Nb (4 at 2.40 and 2 at 2.42 Å)", "B3": "2 B at 1.77 Å (119° apart), 5 Ni (1 at 2.05 and 4 at 2.28 Å) and 2 Nb at 2.45 Å"}, "lowest_mixture_of_other_formulas": [{"formula": "Nb5B12", "space_group": "R-3m", "share_of_atoms": 0.591, "formation_energy_eV_per_atom": -0.719, "structure_is_from": "our own calculations"}, {"formula": "Ni4B3", "space_group": "Pnma", "share_of_atoms": 0.304, "formation_energy_eV_per_atom": -0.283, "structure_is_from": "the Materials Project"}, {"formula": "NbNiB2", "space_group": "Pnma", "share_of_atoms": 0.104, "formation_energy_eV_per_atom": -0.671, "structure_is_from": "the Materials Project"}], "energy_above_that_mixture_meV_per_atom": 41}, "notes_on_the_results": {"notes": ["The relaxed crystal is itself among the listed phases, one from OQMD.", "The magnetic order is undecided, since the lowest states are too close to rank with confidence. DFT often gives a metal weak moments that the real one lacks, so this one's may not be real."]}, "run_times": {"relaxation_and_ground_state": ["The learned potential PET-OMat, first guess at the structure, which DFT may not use (10 atoms): 8 s on 4 vCPUs (Intel Xeon).", "r²SCAN single point, 10 runs: from 6 s (10 atoms, 96 k-points, spin-polarised) to 51 s (20 atoms, 240 k-points, spin-polarised, light settings) on 4 vCPUs, summing to 3.2 min.", "r²SCAN single point, 2 runs (20 atoms, spin-polarised, light settings): 13 s (168 k-points) and 18 s (240 k-points) on 16 vCPUs.", "r²SCAN relaxation (10 atoms, 480 k-points, spin-polarised, 6 steps): 78 s on 4 vCPUs (AMD EPYC 7R43).", "r²SCAN single point with band energies (10 atoms, 960 k-points, bands at 398 k-points, spin-polarised): 18 s on 16 vCPUs (Intel Xeon).", "Together these used 32 vCPU-minutes."]}}